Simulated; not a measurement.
{"formula": "Cu5Zn7In", "space_group": "Imm2", "property": "Bader charges", "method": {"name": "r²SCAN, with Bader's analysis of the density", "program": "our DFT code", "known_error": "In our tests on over 100 crystals, our DFT code's and VASP's mean charges of an element differed by 0.01 e in the median, and by about 0.3 e at most, in perchlorates, where our DFT code's match a calculation with all the electrons."}, "notes": ["Sites are numbered by element in the order of the structure's list, and are given only where an element's atoms differ by 0.05 e or more.", "A Bader charge is not an oxidation state: in a salt it's usually smaller, and in an alloy it also counts how the atoms share the space.", "Our own script averages the atoms' charges, and gives any maximum of the density on a bond between two like atoms of a non-metal or metalloid to those atoms.", "Electrons between the atoms, as in an electride, count as an atom's unless the density has a maximum there."], "values": {"mean_charges_e": {"Cu": -0.22, "Zn": 0.1, "In": 0.38}, "charges_of_unlike_sites_e": {"Cu1": -0.17, "Cu2": -0.23, "Zn1": 0.05, "Zn2": 0.1, "Zn3": 0.16, "Zn4": 0.13, "Zn5": 0.07}, "mean_basin_volumes_Å3": {"Cu": 12.9, "Zn": 13.7, "In": 19.9}}, "structure": {"cell": {"a": 4.92, "b": 8.566, "c": 8.534}, "sites": [["Cu", "2a", 0, 0, 0], ["Cu", "8e", 0.2487, 0.2496, 0.4765], ["Zn", "2a", 0, 0, 0.4514], ["Zn", "2b", 0, 0.5, 0.0693], ["Zn", "2b", 0, 0.5, 0.3778], ["Zn", "4d", 0, 0.1517, 0.7319], ["Zn", "4d", 0, 0.2124, 0.2238], ["In", "2b", 0, 0.5, 0.7139]], "relaxed_in": "r²SCAN", "starting_structure": "a calculated one from the Alexandria database"}, "ground_state": {"method": "r²SCAN", "program": "our DFT code", "energy_above_hull_meV_per_atom": 67, "magnetic_order": "none"}, "run_times": {"this_property": ["Our DFT code, r²SCAN single point with Bader charges (13 atoms, 500 k-points): 40 s on 16 vCPUs (Intel Xeon)."]}}